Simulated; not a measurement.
{"formula": "MgO", "space_group": "Fm-3m", "property": "the elastic constants, and the bulk, shear and Young's moduli", "method": {"name": "small strains, starting from the crystal as relaxed in RPBE", "program": "our DFT code", "run_in": "RPBE", "as_run": ["Our DFT code strained the relaxed crystal, in RPBE."], "in_general": "The cell is strained slightly along each independent direction, its atoms are relaxed, and the elastic constants are read from the stresses, in the ground state's own method and magnetic order. The moduli are Hill's means for a dense polycrystal at 0 K. They say how a perfect crystal gives at first, and nothing of when it yields or breaks. Our DFT code, VASP or ABINIT gives the forces and stresses, and our own scripts fit the constants to them. Outside our DFT code they also relax the atoms, and they correct VASP's stress for its cutoff."}, "notes": ["Our DFT code strained the relaxed crystal, in RPBE."], "structure": {"cell": {"a": 4.299}, "sites": [["Mg", "4a", 0, 0, 0], ["O", "4b", 0.5, 0.5, 0.5]], "relaxed_in": "RPBE", "starting_structure": "a measured one from the Crystallography Open Database"}, "values": {"bulk_modulus_in_GPa": 139, "shear_modulus_in_GPa": 109, "Young's_modulus_in_GPa": 259}, "notes_on_the_results": {"notes": ["Elastic constants in GPa (atoms relaxed under strains of about 1%): C₁₁ = 243, C₁₂ = 86.6, C₄₄ = 136.", "A polycrystal, by Hill's mean: bulk modulus 139 GPa, shear modulus 109 GPa, Young's modulus 259 GPa, Poisson's ratio 0.19."]}, "run_times": {"this_calculation": ["Our DFT code, RPBE relaxation in a fixed cell for the elastic constants, 2 runs (2 atoms, 10×10×10 k-mesh, 1 step): 1 s each on 4 vCPUs (Intel Xeon)."]}}